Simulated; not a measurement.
{"formula": "Mg2MnPd5", "space_group": "Pbam", "property": "electric field gradients and quadrupole couplings", "method": {"name": "r²SCAN", "program": "our DFT code", "known_error": "In our tests on 74 crystals, none a known magnet or with a U, 83 quadrupole couplings lay typically 10% from the measured ones, but small ones can be far off, and in four salts with nearly degenerate d orbitals Fe's Mössbauer splittings were mostly 1.6 to 3 times too large."}, "notes": ["The gradients are for atoms at rest. Vzz is the tensor's principal value of largest size. A coupling is the size of eQVzz/h, for the isotope's tabulated quadrupole moment Q (Stone, IAEA, INDC(NDS)-0833, 2021). A site's number counts its element's sites in the structure's order.", "The gradients are those of the magnetic state, whose order, uneven filling of the orbitals or slight distortion can give a site a gradient or an asymmetry that the structure's symmetry forbids. Where it makes a site's atoms differ, the largest is given. An NQR line leaves out the hyperfine field of that order, which would split it.", "The remaining notes are on the crystal's structure and ground state.", "r²SCAN can give a metal moments that are too large, or that the real one lacks, and can choose the wrong order."], "caution": "Some of these results are doubtful; see the notes after them.", "structure": {"cell": {"a": 5.446, "b": 10.67, "c": 4.194}, "sites": [["Mg", "4g", 0.1744, 0.3628, 0], ["Mn", "2b", 0, 0, 0.5], ["Pd", "2d", 0, 0.5, 0.5], ["Pd", "4g", 0.1846, 0.1108, 0], ["Pd", "4h", 0.0895, 0.7576, 0.5]], "relaxed_in": "r²SCAN", "starting_structure": "a calculated one from the Alexandria database"}, "values": {"sites": {"Mg": {"Vzz_1e21_V_per_m2": 0.17, "asymmetry": 0.96, "isotope": "25Mg", "quadrupole_coupling_size_MHz": 0.795, "highest_NQR_line_MHz": 0.212}, "Mn": {"Vzz_1e21_V_per_m2": 1.77, "asymmetry": 0.23, "Vzz_axis": "at 80° to its shortest bond (to Pd)", "isotope": "55Mn", "quadrupole_coupling_size_MHz": 14.2, "highest_NQR_line_MHz": 4.2}, "Pd1": {"Vzz_1e21_V_per_m2": -5.71, "asymmetry": 0.7, "isotope": "105Pd", "quadrupole_coupling_size_MHz": 91.1, "highest_NQR_line_MHz": 25.4}, "Pd2": {"Vzz_1e21_V_per_m2": -4.24, "asymmetry": 0.14, "isotope": "105Pd", "quadrupole_coupling_size_MHz": 67.7, "highest_NQR_line_MHz": 20.2}, "Pd3": {"Vzz_1e21_V_per_m2": -4.73, "asymmetry": 0.24, "isotope": "105Pd", "quadrupole_coupling_size_MHz": 75.4, "highest_NQR_line_MHz": 22.4}}}, "ground_state": {"method": "r²SCAN", "program": "our DFT code", "energy_above_hull_meV_per_atom": 8, "magnetic_order": "antiferromagnetic"}, "notes_on_the_results": {"notes": ["By Löwdin's projections, Mn's d orbitals hold 5.42 electrons, and dxy + dx²−y² − (dxz + dyz)/2 − dz² is +0.02, with z along the axis of Vzz. These counts move charge from anions to cations, so they compare only between sites with like neighbours, and to about 0.03 electron. A positive imbalance makes Vzz more positive, but uneven p orbitals, which aren't counted, often outweigh it.", "The gradient at Pd1, Pd2 and Pd3 is what is left of large parts that cancel. In our repeats of gradients over 0.3 × 10²¹ V/m² that passed our other checks, our DFT code's and VASP's sizes differed by over a quarter at 3 of 36 sites of Pd and 12 of 55 of Pt.", "At Mg, Pd1, Pd2 and Pd3, a coarser mesh of k-points may change the gradient by up to a quarter, or by 0.04 × 10²¹ V/m² where it is small.", "Where the asymmetry is near 1, Vzz's sign and axis say little."]}, "run_times": {"this_property": ["Our DFT code, r²SCAN single point with electric field gradients, 2 runs (16 atoms, spin-polarised): 64 s (378 k-points) and 1.8 min (780 k-points) on 16 vCPUs (AMD EPYC).", "Our DFT code, r²SCAN single point (16 atoms, 378 k-points, spin-polarised): 88 s on 16 vCPUs (AMD EPYC).", "Together these used 70 vCPU-minutes."]}}